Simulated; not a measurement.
{"formula": "Cs2GaH3P4O14", "space_group": "P2_1/c", "property": "orbital make-up of the electronic states", "method": {"name": "r²SCAN, with Löwdin's projections of the states", "program": "our DFT code", "known_error": "In our tests on 61 crystals, our DFT code and VASP agreed within 0.05 eV on a centre and 1 point on a share nine times in ten, but another choice of orbitals often changes a share by 10 to 60% of itself, and typically moves a centre by 0.1 eV, or by 0.3 for an early metal's d and 0.7 for a metal's p."}, "notes": ["Our DFT code projects the states on free atoms' orbitals, made orthogonal by Löwdin's method, and our own script averages over energy, so counts and shares are approximate.", "A shell's centre is the mean energy of the middle 80% of its filled states, over all its element's atoms, and its marks are the means around their 10% and 90% points. Its count includes its share of the bonds, so a formally empty shell has one too.", "What a shell has below the lowest energy that is counted, as in the 2s bands of N, O and F, is left out, so its count can be short.", "Energies are from the valence-band top, and states are counted down to −12 eV, or −17 for Cs 5p and Ga 4s. A shell may have gaps between its marks, so its centre is a mean and needn't be a level. Weight in a distant band can pull a mark far out, and the centre too.", "The shares of the highest filled and the lowest empty state are means over any states that are degenerate with them. Those within 0.3 eV can differ, since a flatter band nearby can outweigh that state.", "The empty d shell of Cs isn't projected on, so the other atoms' shares take in part of that weight.", "These states are calculated without spin–orbit coupling, which would split Cs 5p.", "The remaining notes are on the crystal's structure and ground state.", "The gap in r²SCAN is typically 20 to 30% too narrow, by our tests."], "caution": "Some of these results are doubtful; see the notes after them.", "values": {"filled_shells": {"Cs 5p": {"electrons_per_atom": 6.0, "centre_eV": -5.53, "lower_mark_eV": -5.8, "upper_mark_eV": -4.6}, "Ga 4s": {"electrons_per_atom": 0.5, "centre_eV": -7.21, "lower_mark_eV": -8.8, "upper_mark_eV": -3.2}, "Ga 4p": {"electrons_per_atom": 0.8, "centre_eV": -5.09, "lower_mark_eV": -7.1, "upper_mark_eV": -2.0}, "H 1s": {"electrons_per_atom": 0.4, "centre_eV": -7.48, "lower_mark_eV": -9.3, "upper_mark_eV": -4.4}, "P 3p": {"electrons_per_atom": 1.1, "centre_eV": -5.21, "lower_mark_eV": -8.8, "upper_mark_eV": -2.0}, "O 2p": {"electrons_per_atom": 5.0, "centre_eV": -2.68, "lower_mark_eV": -7.0, "upper_mark_eV": -0.4}}, "shares_within_0.3_eV_of_the_valence_band_top_percent": {"O 2p": 98, "the rest": 2}, "shares_within_0.3_eV_of_the_conduction_band_bottom_percent": {"Ga 4s": 13, "O 2p": 5, "H 1s": 2, "P 3p": 2, "the rest": 78}, "shares_of_the_highest_filled_state_percent": {"O 2p": 98, "the rest": 2}, "shares_of_the_lowest_empty_state_percent": {"Ga 4s": 12, "O 2p": 3, "H 1s": 2, "P 3p": 1, "the rest": 82}}, "structure": {"cell": {"a": 5.089, "b": 7.976, "c": 17.003, "beta": 100.11}, "sites": [["Cs", "4e", 0.0214, 0.0936, 0.6356], ["Ga", "2a", 0, 0, 0], ["H", "2d", 0.5, 0, 0.5], ["H", "4e", 0.3443, 0.6869, 0.2321], ["P", "4e", 0.3364, 0.5671, 0.6746], ["P", "4e", 0.4683, 0.2241, 0.958], ["O", "4e", 0.1254, 0.0213, 0.1159], ["O", "4e", 0.2085, 0.7273, 0.7064], ["O", "4e", 0.2, 0.2055, 0.9841], ["O", "4e", 0.3032, 0.6409, 0.4864], ["O", "4e", 0.4382, 0.1395, 0.8714], ["O", "4e", 0.4726, 0.0374, 0.2424], ["O", "4e", 0.474, 0.5899, 0.0545]], "relaxed_in": "r²SCAN", "starting_structure": "a measured one from the Crystallography Open Database"}, "ground_state": {"method": "r²SCAN", "program": "our DFT code", "energy_above_hull_meV_per_atom": 0, "magnetic_order": "none"}, "notes_on_the_results": {"notes": ["The highest energy at which Cs 5p holds most of the states is −5.31 eV, with no empty range between that and the next filled states.", "The rest of the states lies in shells that aren't named, such as most elements' outer s, or in no orbital, as between the atoms. At the conduction-band bottom it is so large that the named shells are a poor description. Most metals' empty p shells aren't projected on, so their neighbours' counts and shares take in part of that weight."]}, "run_times": {"this_property": ["Our DFT code, r²SCAN single point with density of states (48 atoms, 60 k-points, 308-point k-mesh for the density of states): 2.5 min on 16 vCPUs (Intel Xeon)."]}}